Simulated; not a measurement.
{"property": "adsorption energy", "adsorbate": "BF3", "adsorbate_name": "boron trifluoride", "adsorbate_formula": "BF3", "surface": "bare RuAl(110)", "series": ["Adsorption of compounds of B on bare RuAl(110), changing the ligands", "Adsorption of the compounds MF3 on bare RuAl(110), changing the central atom M", "Adsorption of BF3 on bare silicides and aluminides, changing the compound"], "definition": "The energy of the slab with one adsorbate, less those of the relaxed clean slab and the free adsorbate, so that a negative one means binding. It has no zero-point, thermal or spin–orbit term.", "method": "Plane-wave PAW DFT, with a dipole correction and Gaussian smearing of 0.2 eV, extrapolated to none. r²SCAN+rVV10 relaxed the slabs at a cutoff of 570 eV with a shifted 2×2 mesh, and their energies are single points with a Γ-centred 3×3 mesh. rev-vdW-DF2 and vdW-DF2 each relaxed the lowest structure and its references again, with no search of its own (so a looser form may be lower in it) and with the slab scaled to its own lattice, at 510 eV (570 for vdW-DF2). The free adsorbate is in a box, at Γ with 0.01 eV of smearing. The DFT code's cutoffs are the middle of a smooth edge, and its single points have its search for lower electronic states. The slab's runs have no spin, though r²SCAN+rVV10 would lower the clean one's free energy at this smearing by 0.04 eV by making it magnetic, which is probably an artefact.", "slab": "The slab was cut from the bulk crystal, with 4 atomic layers. The lowest 2 are held at the bulk's places. Its cell has 32 Ru and 32 Al, and one adsorbate on one side, which is 1.00 per nm².", "search": "The learned potential PET-MAD with D3 and another learned potential proposed poses from 208 starts and 48 further moves. DFT took a few steps in 10 trials, and went on to relax 4. The search was for the whole molecule, and didn't look for its reactions, whose products may lie much lower. Starts were put in contact, so a barrier may lie between the gas and a structure here.", "known_errors": "Against 16 measured energies of NH₃ and small organic molecules on Cu, Ag, Au and Pt, r²SCAN+rVV10 failed our check. It missed them by 0.22 eV on average (31% of their mean), always binding too strongly, and changes between like cases by 0.22 eV (42%). The other methods' errors in the energies were 11% in rev-vdW-DF2, 34% in vdW-DF2 and 55% in RPBE (4 cases). None of those adsorbates had B or F. Against the RPA on its own structures, on Cu, Ru, Mo and TiN, r²SCAN+rVV10 bound molecules more strongly by 0.42 eV on average (44%, in 38 cases), and atoms and radicals by 0.45 eV (12%, in 17). rev-vdW-DF2 did so by 21% and 13%. In 70 random cases, two searches that were at least as thorough as this one differed by over 0.05 eV in five (by up to 1.2 eV, or about 50%), and in a sixth only one of them found a minimum with the molecule whole. So a lower structure is missed in a few per cent or more. In 25 cases, 1.3 to 2 times the area moved the energy by 0.02 eV on average (1%), and 0.19 at most. On ten metallic faces two more held layers moved CO's and O's energies by 0.06 eV on average (2%), and by 0.13 at most.", "adsorption_energy_eV": {"r²SCAN+rVV10": -0.41, "rev-vdW-DF2": -0.2, "vdW-DF2": -0.22}, "agreement": "The 3 functionals agree on the sign. They span 0.21 eV, or 51% of r²SCAN+rVV10's value.", "in_r²SCAN+rVV10": {"geometry": {"about": "A bond here is a distance within 0.4 Å of the sum of two covalent radii, or 0.3 Å with H.", "binding": "Its B is bonded to 2 Ru of the surface; 1 of its F is bonded to 1 Al of the surface; 2 of its F are each bonded to 1 Ru of the surface.", "bonds_to_the_surface": {"adsorbate B (which had bonds to 3 F) to surface Ru": {"ang": [2.43, 2.44], "bond_index_ICOBI": [0.27, 0.26]}, "adsorbate F (which had bonds to 1 B) to surface Al": {"ang": [2.1], "bond_index_ICOBI": [0.18]}, "adsorbate F (which had bonds to 1 B) to surface Ru": {"ang": [2.41, 2.41], "bond_index_ICOBI": [0.09, 0.09]}}, "height_of_its_lowest_B_over_the_outermost_Al_and_Ru_ang": 1.94, "its_most_changed_bonds_free_and_adsorbed_ang": {"B–F": [[1.311, 1.438], [1.311, 1.378], [1.311, 1.377]]}, "angles_free_and_adsorbed_deg": {"at its bonded B": [[120.0, 120.0, 120.0], [109.8, 109.9, 113.7]]}, "largest_move_in_the_slab_but_for_H_ang": {"Ru": 0.08}, "shortest_distance_to_its_periodic_images_ang": 8.05}, "parts_of_the_energy_eV": {"straining_the_slab": 0.06, "straining_the_adsorbate": 1.68, "joining_the_two_in_those_shapes": -2.15}, "rVV10's_term_within_the_whole_eV": -0.25, "bader_charges_e": {"net_on_the_adsorbate's_atoms": -0.7, "at_its_closest_bonds_before_and_after": {"adsorbate B (which had bonds to 3 F)": [2.51, 1.91], "surface Al": [1.72, 2.01], "adsorbate F (which had bonds to 1 B)": [-0.84, -0.92], "surface Ru": [-1.84, -1.65]}}, "dipole_of_the_free_adsorbate_debye": 0.0, "work_function_clean_and_covered_eV": [4.82, 5.09], "d_band_centre_of_the_clean_site_from_the_fermi_level_eV": {"Ru": -0.92}, "vibrations": {"about": "Harmonic and unscaled. The slab is fixed but for atoms bonded to the adsorbate (unless 6.5 or more times as heavy as their partner), so some modes are partly the slab's. The zero-point change is with all of it fixed. The adsorbed list has only modes with over 12% of their kinetic energy on the adsorbate. Modes against the surface are rough, and those under 100 cm⁻¹ aren't listed.", "free_per_cm": [1465, 1461, 886, 684, 477, 476], "adsorbed_per_cm": [1123, 998, 743, 583, 417, 394, 235, 198, 181, 172, 172, 136, 113, 111], "change_of_zero_point_energy_on_adsorption_eV": -0.03}, "other_relaxed_structures": [{"binding": "No atom of it is within bonding distance of the surface, and it has no ordinary hydrogen bond.", "energy_from_the_same_zero_eV": -0.35}], "structure": {"about": "In Å, from the slab's nearest atom, with z along the outward normal.", "cell_ang": [[11.907, 0.0, 0.0], [-5.954, 8.42, 0.0], [0.0, 0.0, 23.0]], "adsorbate": ["B 0.00 1.65 1.89", "F 1.15 2.20 2.41", "F 0.00 0.23 2.09", "F -1.16 2.20 2.42"], "nearest_atoms_of_the_slab": ["Al 0.00 0.00 0.00", "Ru -1.49 2.16 0.03", "Ru 1.49 2.16 0.03", "Al 0.00 4.28 -0.08", "Ru -1.49 -2.10 -0.07", "Ru 1.49 -2.10 -0.07", "Al -2.98 0.04 -0.06", "Al 2.98 0.04 -0.06", "Al -2.97 4.26 -0.05", "Al 2.97 4.25 -0.06"]}}, "as_the_other_functionals_relaxed_it": {"rev-vdW-DF2": {"lattice_longer_by_percent": 0.5, "binding": "Its B is bonded to 2 Ru of the surface; 1 of its F is bonded to 1 Al of the surface.", "bond_from_its_B_to_Ru_ang": 2.47}, "vdW-DF2": {"lattice_longer_by_percent": 2.7, "binding": "No atom of it is within bonding distance of the surface, and it has no ordinary hydrogen bond.", "distance_from_its_F_to_Ru_ang": 3.5}}, "orbital_levels_from_the_vacuum_eV": {"about": "An empty level within 1.2 eV of the vacuum is left out.", "r²SCAN+rVV10": {"free_adsorbate": {"highest_filled": -10.54}}}, "runs_below": "They are those on the slab with its adsorbate, and any that ran out of memory. The references' had like inputs, and are left out with their warnings. The first steps were stopped after six on purpose, which the DFT code can call a failure.", "run_times": ["relaxations with a learned potential, and not DFT (68 atoms): 19 s on one shared H100.", "search for poses with the learned potential PET-MAD-S 1.6.0 and D3 (68 atoms): 570 s on 16 vCPUs (AMD EPYC).", "r²SCAN+rVV10 first steps from several poses in the DFT code, 3 runs (68 atoms): 242 to 679 s each on 8 vCPUs (AMD EPYC, Intel Xeon).", "r²SCAN+rVV10 relaxation, 2 runs (68 atoms): 176 to 307 s each on 8 vCPUs (AMD EPYC, Intel Xeon).", "r²SCAN+rVV10 forces at displaced structures, for vibrations, in the DFT code (68 atoms): 1,434 s on 8 vCPUs (AMD EPYC).", "r²SCAN+rVV10 single point, 2 runs (68 atoms): 263 to 423 s each on 8 vCPUs (AMD EPYC).", "rev-vdW-DF2 relaxation (68 atoms): 227 s on 8 vCPUs (Intel Xeon).", "rev-vdW-DF2 single point (68 atoms): 150 s on 8 vCPUs (Intel Xeon).", "vdW-DF2 relaxation (68 atoms): 639 s on 8 vCPUs (Intel Xeon).", "vdW-DF2 single point (68 atoms): 93 s on 8 vCPUs (AMD EPYC)."]}